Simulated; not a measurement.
{"reaction": "[Pd(NH₃)₂(H₂O)₂]²⁺ + NH₃ ⇌ [Pd(NH₃)₃(H₂O)]²⁺ + H₂O", "what": "Binding of NH₃, to give Pd(II) with 3 × ammonia, at a net charge of +2", "ligand": {"name": "ammonia", "as_a_neutral_molecule": "NH₃", "SMILES_without_its_movable_protons,_and_with_its_donors_numbered": "[NH3:1]"}, "about": "An equilibrium in water at 25 °C and infinite dilution, of the sort that decides what wet etches, cleans and polishes dissolve and keep in solution. A complex here has one central atom, and is given in its lowest form found, with whatever number of bound waters that has. Ions and ligands are crossed to fill series, so many of these species would really precipitate, polymerise or react further, or form too slowly to be seen, and none of that is considered.", "series": ["Binding of NH₃, to give M(II) with 3 × ammonia, at a net charge of +2", "Binding of L, with a charge of 0, to give Pd(II) with 3 × L, at a net charge of +2", "Binding of NH₃, to give Pd(II) with n × ammonia, at a net charge of +2"], "method": {"solvent": "There are two models of the water, both inside a continuum. The fuller one gives each solute 12 explicit outer waters, beyond any that are bound to its centre. The other has no outer waters. The continuum has no hydrogen bonds, and hydrates small or highly charged ions too weakly, so without outer waters a reaction that neutralises charge is often too favourable by many powers of ten.", "structures": "The learned potential OrbMol-v2, with a cheap continuum and corrections from DFT, searched the number of bound waters, the donors, the protons' places, the shape and the conformation. The lowest forms were then relaxed in B3LYP-D4 by PySCF, in C-PCM water with SMD's radii, with def2-SVP on H to F, def2-TZVP on heavier atoms (less the main groups' f functions), and diffuse functions on N, chalcogens and halogens. They were ranked by their free energy in ωB97M-V, the main method, less 8 kJ/mol for each bound water, which is our estimate of its gain from outer waters. The lowest was given outer waters, as were any close second and any likely form with one or two more bound waters, which may last only among outer ones. The lowest of those was then taken, by that method and the potential's vibrations, or by DFT's own where those were in doubt. It's used in every method. The model with no outer waters uses the form from which that cluster was begun, which needn't be its own lowest. Except under its clusters, a species is described below as it is with no outer waters.", "outer_waters": "The learned potential searched about 250 arrangements of the outer waters on that form, and B3LYP-D4 relaxed the whole of the likeliest cluster in which the solute keeps its protons and ligands. Its vibrations are from one-sided differences of DFT's forces, less the potential's estimate of their anharmonic error. A solute X has the chemical potential of X(H₂O)₁₂, less that of (H₂O)₁₂ at a twelfth of the liquid's concentration. One minimum so stands for the liquid's many arrangements. Bound waters may come off as it relaxes, which leaves more than 12 outer ones, and those further ones are subtracted at water's own chemical potential. The solute's conformation isn't searched again among the waters, so it may keep an inner hydrogen bond that they would really open. A free ligand, or an ion with only water's ligands, usually has the mean of two or three independent searches. Any CCSD(T) value with outer waters is ωB97M-V's, plus what CCSD(T) changes in the reaction without them, in which each proton is for this counted as H₃O⁺ less H₂O. There is none if a species has another form among the waters.", "free_energies": "All methods share the terms for nuclear motion: a rigid rotor with B3LYP-D4's unscaled harmonic vibrations, from differences of its forces, with Grimme's free-rotor entropy for modes under about 100 cm⁻¹. Small imaginary wavenumbers, which waters' nearly free turns often give, count as real. The terms include the spin's multiplicity and the symmetry number, which for a complex and its clusters is that of its donors on the nearest ideal polyhedron, halved if it's chiral and its ligand isn't. A linear complex has the whole molecule's, if that is larger. Other forms, conformers and orbital degeneracy aren't counted. Solutes are at 1 mol/L, and water is the pure liquid.", "energies": "Final energies are single points by PySCF, in the def2-TZVPD basis with density fitting, in SMD's continuum of water at 25 °C, with SMD18's radii for Br and I and at least 2 Å for each metal. Elements past Kr have def2's scalar-relativistic core potentials, and there is no other relativity, no spin–orbit coupling and no counterpoise correction. The second continuum is C-PCM, with 1.2 times the van der Waals radii (1.32 Å for H, and at least 2.4 Å for metals) and no surface tensions. The values in a vacuum are on the same structures. There most ions with two or more negative charges don't bind their last electrons, which only the basis holds in. CCSD(T) is a composite estimate of its basis limit in a vacuum, with ωB97M-V's solvation energy added: Hartree–Fock in quadruple zeta, MP2's correlation extrapolated from triple and quadruple zeta (both by PySCF), and Psi4's DLPNO-CCSD(T) less its local MP2 in triple zeta, with its normal cut-offs, but for a tight one on pairs and looser ones on triples. The bases are jun-cc-pV(n+d)Z for H, B to F and Al to Cl, cc-pwCVnZ for the d block, and aug-cc-pwCVnZ less its highest diffuse shell for the heavier p block, with core potentials from Cu on. The d block's outer cores and the heavier p block's d shells are correlated, and other cores are frozen. On 14 small reactions of ours, the local approximation was 0.014 eV (0.6% of their mean size) from canonical CCSD(T) on average, and at most 0.04 eV (3%), and bound every complex a little too weakly.", "water": "With outer waters, a water molecule's chemical potential is the step from (H₂O)₁₂ to (H₂O)₁₃, by the means of about 16 searches of each. Without them, it's that of one molecule in the continuum, at 55.34 mol/L.", "properties": "Charges, spins and Wiberg's bond orders are of ωB97M-V's orbitals in SMD, in intrinsic atomic orbitals that are built on the free atoms' Hartree–Fock orbitals. The frontier levels are that calculation's too, where the lowest empty one is often a diffuse state, and the dipole is about the centre of mass.", "tests": "Of 464 species that were searched again with twice the starts, 13 came out over 14 kJ/mol lower with outer waters, which is 2.5 powers of ten in a constant, and 13 as much higher. The largest fall was 25 kJ/mol. Of 925 searches of outer waters on ions that had several, 1 ended over 25 kJ/mol above their middle one, or the lower of two. Such a stray is left out, but wouldn't be noticed in a complex with a ligand, which nearly always has only one. In 189 reactions with no outer waters, ωB97M-V/def2-QZVPPD was 2.9 kJ/mol from the main method on average (4.2% of their free energies' mean size). In 189 reactions with no outer waters, ωB97M-V by Psi4 was 0.9 kJ/mol from the main method on average (1.3% of their free energies' mean size).", "runs": "The runs below include those on rival forms, whose warnings needn't apply to the forms that are used."}, "results": [{"model": "with 12 outer waters", "equation": "[Pd(NH₃)₂(H₂O)₂]²⁺ + NH₃ ⇌ [Pd(NH₃)₃(H₂O)]²⁺ + H₂O", "known_error": "Against 553 binding constants that were measured, or follow from measured constants, ωB97M-V's values with 12 outer waters were 2.5 powers of ten off on average (50% of their mean size), with a mean error of +1.8. The other methods' average misses were: PBE0-D3(BJ) 3.3, r²SCAN-D4 2.9, CCSD(T) 2.5 (on 131). Between like-charged cases that differ only in the ion or the ligand, the 2741 changes were off by 67% of their measured mean size, and 92% of the 1754 of a power of ten or more had the right sign. Within one oxidation state, the 2708 changes were off by 67% of their measured mean size, and 92% of the 1736 of a power of ten or more had the right sign. The check of ωB97M-V, whose marks were 2 powers of ten, 50% and 85%, was missed. For the 270 with a ligand that we class, like this one, as binding by one donor, the mean error was +0.3, with a standard deviation of 1.9. For the 78 with this case's charges, the mean error was +2.4, with a standard deviation of 1.8. For the 11 with this ion, the mean error was +0.3, with a standard deviation of 1.9. For the 23 with this ligand, the mean error was +1.3, with a standard deviation of 1.1.", "scatter": "Independent searches of one solute's outer waters scatter by about 6 kJ/mol, which here is a standard deviation of about 1.5 in the value.", "log₁₀ K of binding": {"ωB97M-V": 10.1, "PBE0-D3(BJ)": 10.9, "r²SCAN-D4": 10.2, "CCSD(T)": 10.6}, "agreement": "The 4 methods agree in sign, and span 0.8, or 8% of ωB97M-V's value. They share the structures and the model of the water, whose errors aren't in that spread."}, {"model": "with no outer waters", "equation": "[Pd(NH₃)₂(H₂O)₂]²⁺ + NH₃ ⇌ [Pd(NH₃)₃(H₂O)]²⁺ + H₂O", "known_error": "Against 553 binding constants that were measured, or follow from measured constants, ωB97M-V's values with no outer waters were 9.3 powers of ten off on average (185% of their mean size), with a mean error of +9.3. The other methods' average misses were: PBE0-D3(BJ) 10.0, r²SCAN-D4 10.1, LC-ωPBE-D3(BJ) 10.4, CCSD(T) 9.1 (on 188). Between like-charged cases that differ only in the ion or the ligand, the 2741 changes were off by 121% of their measured mean size, and 93% of the 1754 of a power of ten or more had the right sign. Within one oxidation state, the 2708 changes were off by 120% of their measured mean size, and 93% of the 1736 of a power of ten or more had the right sign. The check of ωB97M-V, whose marks were 2 powers of ten, 50% and 85%, was missed. For the 270 with a ligand that we class, like this one, as binding by one donor, the mean error was +6.9, with a standard deviation of 5.1. For the 78 with this case's charges, the mean error was +4.3, with a standard deviation of 3.5. For the 11 with this ion, the mean error was +6.0, with a standard deviation of 3.2. For the 23 with this ligand, the mean error was +3.0, with a standard deviation of 1.5.", "log₁₀ K of binding": {"ωB97M-V": 11.4, "PBE0-D3(BJ)": 12.5, "r²SCAN-D4": 12.0, "LC-ωPBE-D3(BJ)": 12.4, "CCSD(T)": 11.8}, "agreement": "The 5 methods agree in sign, and span 1.1, or 10% of ωB97M-V's value. They share the structures and the model of the water, whose errors aren't in that spread.", "in_another_continuum": {"ωB97M-V in C-PCM": 12.2}}], "free_energy's_parts_kJ_per_mol": {"ωB97M-V energy in a vacuum": -93.9, "ωB97M-V SMD solvation": 19.0, "B3LYP-D4 nuclear motion, with spin and symmetry": 10.1, "total with no outer waters": -64.9, "ωB97M-V change to the model with outer waters": 6.9, "total with 12 outer waters": -57.9}, "species": [{"species": "[Pd(NH₃)₂(H₂O)₂]²⁺", "spin": "singlet", "spins_tried": ["singlet"], "coordination_number": 4, "shape": "square planar", "opposite_each_other": ["H₂O and NH₃", "H₂O and NH₃"], "bonds_to_the_centre": [{"donor": "NH₃", "B3LYP-D4_lengths_Å": [2.019, 2.023], "ωB97M-V_bond_orders": [0.48, 0.47]}, {"donor": "H₂O", "B3LYP-D4_lengths_Å": [2.091, 2.091], "ωB97M-V_bond_orders": [0.25, 0.25]}], "ωB97M-V_charges_e": {"Pd": 0.96, "NH₃, on average": 0.34, "H₂O, on average": 0.18}, "most_positive_proton": {"on": "O", "ωB97M-V_charge_e": 0.449, "B3LYP-D4_bond_length_Å": 0.974}, "ωB97M-V_levels_eV": {"highest filled": -10.513, "lowest empty": -0.281}, "ωB97M-V_dipole_D": 1.99, "ωB97M-V_SMD_solvation_energy_kJ_per_mol": -919.3, "CCSD_T1_diagnostic": 0.0162, "B3LYP-D4_zero_point_energy_kJ_per_mol": 340.9, "symmetry_number": 2, "searched": {"relaxations by the learned potential": 352, "constitutions ranked by DFT": 7, "forms that DFT began to relax": 6}, "its_clusters_with_outer_waters": [{"hydrogen_bonds_given_to_the_outer_waters": 7, "hydrogen_bonds_taken_from_them": 2, "ωB97M-V_charge_on_them_e": 0.42, "B3LYP-D4_bonds_to_the_centre_Å": {"NH₃": [2.026, 2.029], "H₂O": [2.075, 2.076]}, "ωB97M-V_chemical_potential_less_that_with_no_outer_waters_kJ_per_mol": -10.1}]}, {"species": "NH₃", "spin": "singlet", "most_positive_proton": {"on": "N", "ωB97M-V_charge_e": 0.304, "B3LYP-D4_bond_length_Å": 1.023}, "ωB97M-V_most_negative_donor's_charge_e": -0.91, "ωB97M-V_levels_eV": {"highest filled": -10.225, "lowest empty": 1.528}, "ωB97M-V_dipole_D": 2.06, "ωB97M-V_SMD_solvation_energy_kJ_per_mol": -13.8, "CCSD_T1_diagnostic": 0.0081, "B3LYP-D4_zero_point_energy_kJ_per_mol": 88.7, "symmetry_number": 3, "searched": {"relaxations by the learned potential": 88, "constitutions ranked by DFT": 1, "forms that DFT began to relax": 1}, "its_clusters_with_outer_waters": [{"hydrogen_bonds_given_to_the_outer_waters": 0, "hydrogen_bonds_taken_from_them": 1, "ωB97M-V_charge_on_them_e": -0.11, "ωB97M-V_chemical_potential_less_that_with_no_outer_waters_kJ_per_mol": 13.4}, {"hydrogen_bonds_given_to_the_outer_waters": 0, "hydrogen_bonds_taken_from_them": 1, "ωB97M-V_charge_on_them_e": -0.12, "ωB97M-V_chemical_potential_less_that_with_no_outer_waters_kJ_per_mol": 7.4}, {"hydrogen_bonds_given_to_the_outer_waters": 1, "hydrogen_bonds_taken_from_them": 1, "ωB97M-V_charge_on_them_e": -0.1, "ωB97M-V_chemical_potential_less_that_with_no_outer_waters_kJ_per_mol": 12.0}]}, {"species": "[Pd(NH₃)₃(H₂O)]²⁺", "spin": "singlet", "spins_tried": ["singlet"], "coordination_number": 4, "shape": "square planar", "opposite_each_other": ["H₂O and NH₃", "NH₃ and NH₃"], "bonds_to_the_centre": [{"donor": "NH₃", "B3LYP-D4_lengths_Å": [2.03, 2.057, 2.059], "ωB97M-V_bond_orders": [0.46, 0.39, 0.39]}, {"donor": "H₂O", "B3LYP-D4_lengths_Å": [2.097], "ωB97M-V_bond_orders": [0.25]}], "ωB97M-V_charges_e": {"Pd": 0.92, "NH₃, on average": 0.3, "H₂O": 0.18}, "most_positive_proton": {"on": "O", "ωB97M-V_charge_e": 0.447, "B3LYP-D4_bond_length_Å": 0.974}, "ωB97M-V_levels_eV": {"highest filled": -10.336, "lowest empty": 0.043}, "ωB97M-V_dipole_D": 2.62, "ωB97M-V_SMD_solvation_energy_kJ_per_mol": -883.3, "CCSD_T1_diagnostic": 0.0162, "B3LYP-D4_zero_point_energy_kJ_per_mol": 375.6, "symmetry_number": 2, "searched": {"relaxations by the learned potential": 352, "constitutions ranked by DFT": 7, "forms that DFT began to relax": 4}, "B3LYP-D4_harmonic_wavenumbers_cm⁻¹": "6 38 62 98 140 189 199 222 231 394 462 471 500 614 684 714 718 746 768 772 815 1261 1269 1302 1574 1577 1577 1580 1581 1583 1588 3434 3435 3438 3535 3542 3542 3545 3547 3548 3718 3787", "B3LYP-D4_atoms_Å": "Pd 0.000 0.000 0.000; N -0.141 -1.559 -1.292; H -1.053 -2.022 -1.206; H -0.054 -1.235 -2.262; H 0.576 -2.276 -1.148; N 1.647 -0.847 0.894; H 2.418 -0.986 0.233; H 1.434 -1.762 1.307; H 1.994 -0.246 1.647; N -1.649 0.853 -0.890; H -1.882 1.752 -0.457; H -1.497 1.028 -1.889; H -2.478 0.254 -0.811; O 0.171 1.595 1.351; H 0.354 2.444 0.910; H -0.642 1.742 1.867", "its_clusters_with_outer_waters": [{"hydrogen_bonds_given_to_the_outer_waters": 6, "hydrogen_bonds_taken_from_them": 1, "ωB97M-V_charge_on_them_e": 0.33, "B3LYP-D4_bonds_to_the_centre_Å": {"NH₃": [2.034, 2.059, 2.063], "H₂O": [2.062]}, "ωB97M-V_chemical_potential_less_that_with_no_outer_waters_kJ_per_mol": -1.3}], "the_first_cluster's_B3LYP-D4_atoms_Å": "Pd 0.000 0.000 0.000; N 0.585 -1.226 -1.514; H -0.054 -1.187 -2.320; H 1.527 -1.007 -1.848; H 0.599 -2.187 -1.144; N 1.917 0.011 0.750; H 2.462 -0.827 0.497; H 1.902 0.067 1.772; H 2.431 0.830 0.414; N -1.939 -0.002 -0.704; H -2.400 0.892 -0.508; H -1.996 -0.182 -1.716; H -2.486 -0.729 -0.232; O -0.547 1.216 1.573; H -1.442 1.676 1.478; H -0.530 0.689 2.438; O 0.692 -2.578 2.854; H 0.392 -3.248 3.488; H 1.677 -2.532 2.973; O -0.253 -0.132 3.778; H 0.104 -1.004 3.481; H 0.521 0.377 4.112; O 3.400 -2.350 3.003; H 3.891 -2.915 3.617; H 3.668 -1.415 3.213; O 0.655 -3.600 0.268; H 0.532 -4.560 0.303; H 0.572 -3.287 1.200; O -1.566 -0.831 -3.548; H -2.064 -1.572 -3.927; H -1.467 -0.199 -4.277; O 0.998 3.299 2.390; H 0.522 2.545 1.963; H 1.686 3.565 1.760; O 3.312 -2.622 0.221; H 3.469 -2.611 1.190; H 2.437 -3.056 0.134; O 4.083 0.213 3.501; H 4.378 0.645 2.685; H 3.303 0.739 3.805; O 1.869 1.581 4.364; H 1.623 2.298 3.730; H 1.960 2.009 5.229; O -2.725 2.590 1.247; H -3.456 2.309 1.846; H -2.379 3.439 1.611; O -1.367 4.822 2.192; H -1.627 5.150 3.067; H -0.493 4.391 2.330; O -4.758 1.742 2.926; H -5.547 1.438 2.450; H -4.481 0.975 3.451"}], "run_times": ["a search by a learned potential (OrbMol-v2, with a cheap continuum), with single points by B3LYP-D4 in C-PCM water in PySCF, 4 runs (3 to 19 atoms): 18 to 126 s each on 8 vCPUs (AMD EPYC, Intel Xeon).", "relaxation of the likeliest forms by B3LYP-D4 in C-PCM water, in PySCF, 4 runs (3 to 16 atoms): 17 to 227 s each on 4 vCPUs (AMD EPYC).", "a search by a learned potential (OrbMol-v2, with a cheap continuum), with single points and forces by B3LYP-D4 in C-PCM water in PySCF, 2 runs (18 to 19 atoms): 105 to 122 s each on 8 vCPUs (Intel Xeon).", "vibrations by B3LYP-D4 in C-PCM water, in PySCF, 4 runs (3 to 15 atoms): 5 to 490 s each on 4 vCPUs (AMD EPYC).", "def2-TZVPD single points in PySCF, in four functionals in SMD water, and in ωB97M-V also in C-PCM and a vacuum, 8 runs (3 to 16 atoms): 11 to 322 s each on 4 vCPUs (AMD EPYC).", "relaxation of the likeliest forms by B3LYP-D4 in C-PCM water, in PySCF (15 atoms): 68 s on 8 vCPUs (AMD EPYC).", "a search of outer waters by a learned potential (OrbMol-v2, with a cheap continuum), 5 runs (40 to 52 atoms): 514 to 977 s each on 32 vCPUs (AMD EPYC).", "relaxation with outer waters by B3LYP-D4 in C-PCM water, in PySCF, 5 runs (40 to 52 atoms): 252 to 921 s each on 16 vCPUs (AMD EPYC, Intel Xeon).", "vibrations with outer waters by B3LYP-D4 in C-PCM water, in PySCF, 7 runs (40 to 52 atoms): 763 to 1,671 s each on 32 vCPUs (AMD EPYC, Intel Xeon).", "def2-TZVPD single points in PySCF, in three functionals in SMD water, 2 runs (51 to 52 atoms): 796 to 917 s each on 16 vCPUs (AMD EPYC).", "def2-TZVPD single points in PySCF, in three functionals in SMD water, 3 runs (40 atoms): 663 to 699 s each on 8 vCPUs (AMD EPYC).", "vibrations by B3LYP-D4 in C-PCM water, in PySCF (16 atoms): 151 s on 16 vCPUs (Intel Xeon)."]}